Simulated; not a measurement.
{"formula": "Zr2NiSi2", "space_group": "C2/m", "property": "orbital make-up of the electronic states", "method": {"name": "r²SCAN, with Löwdin's projections of the states", "program": "our DFT code", "known_error": "In our tests on 61 crystals, our DFT code and VASP agreed within 0.05 eV on a centre and 1 point on a share nine times in ten, but another choice of orbitals often changes a share by 10 to 60% of itself, and typically moves a centre by 0.1 eV, or by 0.3 for an early metal's d and 0.7 for a metal's p."}, "notes": ["Our DFT code projects the states on free atoms' orbitals, made orthogonal by Löwdin's method, and our own script averages over energy, so counts and shares are approximate.", "A shell's centre is the mean energy of the middle 80% of its filled states, over all its element's atoms, and its marks are the means around their 10% and 90% points. Its count includes its share of the bonds, so a formally empty shell has one too.", "Energies are from the Fermi level, and states are counted down to −12 eV, or −17 for Zr 4d and Si 3p. A shell may have gaps between its marks, so its centre is a mean and needn't be a level. Weight in a distant band can pull a mark far out, and the centre too.", "Densities of states are of both spins, and are converged to about 5%, except beside narrow peaks and in dips. Those at the Fermi level are averaged over about 0.1 eV, so beside a steep edge they take in its tail.", "The rest of the states lies in shells that aren't named, such as most elements' outer s, or in no orbital, as between the atoms. Most metals' empty p shells aren't projected on, so their neighbours' counts and shares take in part of that weight."], "values": {"filled_shells": {"Zr 4d": {"electrons_per_atom": 3.2, "centre_eV": -2.32, "lower_mark_eV": -6.4, "upper_mark_eV": -0.5}, "Ni 3d": {"electrons_per_atom": 8.9, "centre_eV": -2.49, "lower_mark_eV": -3.9, "upper_mark_eV": -1.1}, "Si 3p": {"electrons_per_atom": 3.0, "centre_eV": -3.54, "lower_mark_eV": -6.4, "upper_mark_eV": -1.3}}, "states_at_the_fermi_level_per_eV_per_atom": 0.63, "mean_states_per_eV_per_atom_in_ranges_from_the_fermi_level": {"−1.5 to 0 eV": 0.64, "−0.3 to 0 eV": 0.44, "0 to 0.3 eV": 0.59, "0 to 1.5 eV": 0.43}, "shares_at_the_fermi_level_percent": {"Zr 4d": 65, "Ni 3d": 17, "Si 3p": 10, "the rest": 7}, "states_at_the_fermi_level_per_eV_per_atom_of_its_element": {"Zr 4d": 1.03, "Ni 3d": 0.55, "Si 3p": 0.16}}, "structure": {"cell": {"a": 9.814, "b": 3.886, "c": 9.501, "beta": 117.97}, "sites": [["Zr", "4i", 0.0014, 0, 0.1752], ["Zr", "4i", 0.1896, 0, 0.6033], ["Ni", "4i", 0.2803, 0, 0.1441], ["Si", "4i", 0.3545, 0, 0.9352], ["Si", "4i", 0.4829, 0, 0.6186]], "relaxed_in": "r²SCAN", "starting_structure": "a calculated one from the Alexandria database"}, "ground_state": {"method": "r²SCAN", "program": "our DFT code", "energy_above_hull_meV_per_atom": 0, "magnetic_order": "none"}, "notes_on_the_results": {"notes": ["Within 1.5 eV of the Fermi level the density of states, per eV and atom and averaged over about 0.1 eV, is highest (0.99) at −0.80 eV. It stays above half of that from −1.38 to −0.43 eV. Within 1.5 eV of the Fermi level it is lowest (0.19) at +0.90 eV."]}, "run_times": {"this_property": ["Our DFT code, r²SCAN single point with density of states (10 atoms, 10×10×10 k-mesh, 19×19×19 k-mesh for the density of states): 83 s on 16 vCPUs (AMD EPYC)."]}}